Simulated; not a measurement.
{"formula": "Tl3Cr2UTe6", "space_group": "C2/m", "property": "plasma frequency and Fermi velocity", "method": {"name": "r²SCAN+rVV10", "program": "The DFT code and BoltzTraP2 26.3.1", "known_error": "In our tests on 28 metals, its plasma frequencies missed the measured ones by 13% in the median and were mostly too high, most of all in the magnets Fe and FeSn, at 1.7 and 2.6 times the measured."}, "notes": ["BoltzTraP2 interpolated the bands from 438 irreducible k-points. The sums over the Fermi surface are at 300 K, without spin–orbit coupling. The plasma frequency is Drude's, unscreened. All electrons are taken to have one mean free path λ, which isn't calculated. Correlations that make electrons heavier are left out.", "In reality an actinide's 5f bands are much changed by spin–orbit coupling and by correlation, which are left out, so these figures are only a rough guide wherever those bands reach the Fermi level.", "These are the figures of the magnetic order that is given, and can change much with that order.", "The remaining notes are on the crystal's structure and ground state.", "A partly filled 5f shell has several states in r²SCAN, and a calculation can end in one that is up to 0.1 eV per atom above the lowest, with another gap and another ranking of the magnetic orders. In our tests, r²SCAN's volumes for metals with moments on uranium ran from 4% too small to 7% too large.", "DFT can miss strong correlation in the 5f bands of uranium, so the real states at the Fermi level may be quite different.", "r²SCAN+rVV10 can give a metal moments that are too large, or that the real one lacks, and can choose the wrong order."], "caution": "The crystal's structure or ground state is in some doubt; see the notes after the results.", "values": {"plasma_frequency_eV": 1.1, "rms_fermi_velocity_1e5_m_per_s": 2.35, "resistivity_times_mean_free_path_1e-16_ohm_m2": 105, "lowest_plasma_frequency_eV": 1.02, "highest_plasma_frequency_eV": 1.22, "resistivity_times_mean_free_path_along_best_axis_1e-16_ohm_m2": 85.9, "resistivity_times_mean_free_path_along_worst_axis_1e-16_ohm_m2": 120, "spin_polarisation_of_current_percent": 83}, "structure": {"cell": {"a": 7.275, "b": 12.511, "c": 8.421, "beta": 106.9}, "sites": [["Tl", "2a", 0, 0, 0], ["Tl", "4g", 0, 0.3462, 0], ["Cr", "4h", 0, 0.1676, 0.5], ["U", "2d", 0, 0.5, 0.5], ["Te", "4i", 0.2041, 0, 0.6938], ["Te", "8j", 0.2479, 0.3201, 0.7036]], "relaxed_in": "r²SCAN+rVV10", "starting_structure": "a calculated one from the Alexandria database"}, "ground_state": {"method": "r²SCAN+rVV10", "program": "dft", "energy_above_hull_meV_per_atom": 29, "magnetic_order": "ferromagnetic"}, "notes_on_the_results": {"notes": ["The plasma frequency is 1.22 eV at 12° from [10−1], 1.04 along b and 1.02 at 3° from [101], with a root mean square of 1.10.", "The resistivity times λ is 85.9 × 10⁻¹⁶ Ω m² at 13° from [10−1], 115 along b and 120 at 4° from [101], with a harmonic mean of 105.", "The mean plasma frequency is 1.05 eV for the majority spin and 0.32 eV for the minority spin, which add in squares. In these sums the two spins have 0.25 and 0.01 states per eV and atom, with root-mean-square velocities of 2.28 and 4.01 × 10⁵ m/s. With one relaxation time, the current's spin polarisation is 83%, in favour of the majority spin.", "The remaining notes are on the crystal's structure and ground state.", "The ground state's moments on uranium are the spins alone, without the orbital moments that spin–orbit coupling brings. The real moments on uranium, and their order, may be quite different, and in many such metals they vanish."]}, "run_times": {"this_property": ["r²SCAN+rVV10 single point with band energies, 5 runs (12 atoms, 288 k-points, spin-polarised): from 54 s (bands at 438 k-points) to 2.2 min (bands at 320 k-points) on 16 vCPUs, summing to 8.2 min.", "BoltzTraP2, band interpolation and Boltzmann transport, 3 runs (12 atoms, 7 bands): from 3 s (63 irreducible k-points) to 5 s (438 irreducible k-points) on 4 vCPUs, summing to 11 s.", "Together these used 2.2 vCPU-hours."]}}